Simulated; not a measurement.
{"formula": "Sn3O4", "space_group": "P2_1/c", "property": "point defect", "of": {"defect": "F on O's site", "site": ["O", "4e", 0.2313, 0.6802, 0.5028]}, "method": {"name": "DD-RSH-CAM supercell at one k-point, with the atoms relaxed from where r²SCAN+rVV10 left them after a search in PBEsol, and corrected for its size, with r²SCAN+rVV10's changes of energy in a larger supercell of 112 atoms", "program": "VASP 6.6.1, with our DFT code for the band gap and the permittivities, and pydefect 0.10.1 for the correction", "known_error": "Seventeen donors' levels were 0.19 eV from measured ones on average, but the six deeper than 0.1 eV were 0.4 off and the worst 1.7; those tests had no larger supercell and no relaxation in the hybrid."}, "notes": ["Only the nearest neighbours are listed, so longer bonds may be left out. An element's sites are numbered in the order in which the structure lists them.", "In our tests on nine oxides of Zn, Cd or main-group metals, DD-RSH-CAM's gap was always wider than the measured one, by 0.7 eV on average. So this gap may be too wide, and levels may lie nearer one edge or both than is given.", "The remaining notes are on the crystal's structure and ground state.", "The gap in r²SCAN+rVV10 is typically 20 to 30% too narrow, by our tests."], "values": {"host_band_gap_eV": 2.91, "stable_charges": [1, -1], "transition_levels": [{"charges": "+1/-1", "above_valence_band_eV": 2.28, "below_conduction_band_eV": 0.63}]}, "structure": {"cell": {"a": 8.142, "b": 4.843, "c": 5.751, "beta": 94.85}, "sites": [["Sn", "2a", 0, 0, 0], ["Sn", "4e", 0.3263, 0.0018, 0.7091], ["O", "4e", 0.0965, 0.1975, 0.7245], ["O", "4e", 0.2313, 0.6802, 0.5028]], "relaxed_in": "r²SCAN+rVV10", "starting_structure": "a calculated one from the Materials Cloud three-dimensional crystals database, as copied in the data set Massive Atomic Diversity"}, "ground_state": {"method": "r²SCAN+rVV10", "program": "our DFT code", "energy_above_hull_meV_per_atom": 25, "magnetic_order": "none"}, "notes_on_the_results": {"notes": ["Charges from +1 to −1 were calculated, in a supercell of 56 atoms whose images lie 9.7 Å apart. There, at one mean-value k-point, away from Γ, VASP relaxed 20 defect structures with PBEsol, and then, with r²SCAN+rVV10, the best at each charge that the defect held. A relaxation stops, often at its first step in the second functional, once it is predicted to gain under 4 meV more in the first or 8 meV in the second, and that gain is counted. One that runs out of steps may have up to 50 meV left. The size correction (after Kumagai and Oba) uses a static permittivity of 10.6 to 11.9 by axis. Each of two sites of O had its own search through the charges. The numbers here are for the site O2, on which the defect costs least in r²SCAN+rVV10, to within 0.05 eV, at a charge of −1.", "VASP then relaxed the perfect cell and four of the defect's structures in DD-RSH-CAM, on the same lattice but without dispersion forces. The perfect cell's atoms moved by up to 0.05 Å, which gained 0.33 eV, and the defect's structures were given the same moves beforehand. The valence-band top is the perfect cell's highest level, moved by r²SCAN's step from its k-point to the true top. The gap of 2.91 eV is DD-RSH-CAM's by our DFT code on r²SCAN's structure, plus the 0.06 eV by which relaxing widened it at the cell's k-point. These values leave out spin–orbit coupling, which hardly changes the ground state's gap. DD-RSH-CAM's share of exact exchange falls from 100% at short range to 18% at long range, which is the inverse of the crystal's electronic permittivity, and is half way between at 0.4 Å.", "With r²SCAN+rVV10, VASP also relaxed the states that are stable or nearly so in a larger supercell, of 112 atoms whose images lie 12.7 Å apart, and corrected them likewise. That changed their energies by 0.00 eV at +1, +0.03 eV at 0 and −0.01 eV at −1. DD-RSH-CAM wasn't run in that cell, and its energies at those charges are given the same changes.", "As the Fermi level rises through the gap, the defect's charge goes from +1 to −1. (+1/−1) lies 2.28 eV above the valence-band top and 0.63 eV below the conduction-band bottom. It takes more than one electron at once (negative U), and there the charge 0 lies 0.13 eV higher.", "Counting from the valence-band top, the study from r²SCAN+rVV10's energies, in HSE06's gap of 2.5 eV, has (+1/−1) at 1.98 eV. That puts (+1/−1) 0.51 eV below HSE06's conduction-band bottom.", "At a charge of +1, it has 3 Sn at 2.19 to 2.30 Å and 1 O at 2.60 Å, where O had 3 Sn at 2.04 to 2.09 Å and 1 O at 2.60 Å. At a charge of −1, it has 1 Sn at 2.03 Å, where O had 3 Sn at 2.04 to 2.09 Å (of which 2 Sn are now 2.74 to 3.10 Å away), and lies 1.8 Å off the site.", "The defect's own relaxation in DD-RSH-CAM gained 0.01 eV at +1, 0.03 eV at 0 and 0.07 eV at −1.", "The following capture's numbers are only for information, and aren't settled, since one of its two states isn't counted as stable. At a charge of −1 the defect can capture a hole from the valence-band top, which frees 2.14 eV. The atoms then rearrange, by 13.6 amu^½ Å in mass-weighted distance, and give 1.32 eV to phonons, so the emission peaks at 0.83 eV. Of that relaxation, 0.18 eV is the correction for the cell's size, mostly for the ions' polarisation beyond it. The motion and its forces are only those within the cell. An atom moves by 1.5 Å or more, so that distance is too long if a like site lies nearer. By the forces that set off that motion, the phonons' mean energy is 30 meV, and so the Huang–Rhys factor is 44. That makes the band 0.47 eV wide at half its height in the cold, and 0.65 eV at 300 K. The two states' parabolas cross 0.13 eV up, which is the classical barrier to capture without light. Any error in DD-RSH-CAM's gap passes into these energies. This capture is at the level (0/−1), 2.14 eV above the valence-band top and 0.77 eV below the conduction-band bottom. That isn't among the levels above, since the state at a charge of 0 misses being stable by 0.13 eV where it comes nearest. In that state, with one unpaired electron and 46% of the atoms' spin on one Sn, it has 2 Sn at 2.07 to 2.14 Å, where O had 3 Sn at 2.04 to 2.09 Å (of which 1 Sn is now 2.65 Å away), and lies 0.3 Å off the site.", "At a charge of −1 the extra electrons spread widely from each of the search's usual starting structures that settled in PBEsol, whose conduction band lies too low. So four distorted starting structures were relaxed again at a k-point where that band lies 0.45 eV higher. The lowest structure that kept those electrons localised was relaxed in r²SCAN+rVV10 at the usual k-point, and kept them there too.", "The levels on the other site are only for information, and are from r²SCAN+rVV10's energies in the first supercell, counted from HSE06's valence-band top. On O1 it costs 0.15 eV less in mid-gap, and has (+1/0) shallow, about 0.058 eV from the conduction-band bottom by a hydrogen-like model."]}, "run_times": {"this_property": ["Our DFT code, r²SCAN DFPT permittivity and Born charges with their ground state (14 atoms, 72 k-points, further k-points of its own for the field's response): 20 s on 16 vCPUs (AMD EPYC).", "Our DFT code, RPA@r²SCAN dielectric matrix at one q-point with its ground state (14 atoms, 2 k-points, 943 empty bands, 150 eV screening cutoff): 31 s on 16 vCPUs (AMD EPYC).", "Our DFT code, DD-RSH-CAM single point (14 atoms, 48 k-points): 40 s on 16 vCPUs (AMD EPYC).", "Our DFT code, DD-RSH-CAM's screened stand-in single point with band energies (14 atoms, 48 k-points, bands at 7 k-points): 2.0 min on 16 vCPUs (AMD EPYC).", "Our DFT code, r²SCAN single point, 2 runs (14 atoms): 6 s (48 k-points) and 15 s (160 k-points) on 4 vCPUs.", "Our DFT code, r²SCAN single point with band energies, 4 runs (14 atoms): from 7 s (48 k-points, bands at 24 k-points) to 20 s (48 k-points, bands at 97 k-points) on 4 vCPUs, summing to 46 s.", "Our DFT code, HSE06 single point with band energies (14 atoms, 48 k-points, bands at 7 k-points): 1.8 min on 16 vCPUs (AMD EPYC).", "Our DFT code, r²SCAN DFPT Γ-point phonons, permittivity and Born charges with their ground state (14 atoms, 72 k-points, further k-points of its own for the field's response): 45 s on 16 vCPUs (AMD EPYC).", "pydefect, finite-size charge corrections, 33 runs: 2 to 4 s each on 4 vCPUs, summing to 84 s.", "Its runs, timed or not, include those on the perfect crystal, and the semilocal search for the defect's structures."]}}